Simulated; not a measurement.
{"series": "Exchange of X in CuX2 with H2O, in the gas", "what_changes": "the ligand X", "about": "These values are gathered from the members' own records, and the series may have further members that aren't given here. A pair of members is compared in the methods that have both. The methods disagree on it if two put it in opposite orders, each by more than any stated margin, and it's otherwise too close to tell if one is within that margin. Signs are counted likewise. A percentage is null where the mean size is within the margin. Agreement between methods doesn't show that they're right.", "quantities": [{"quantity": "the reaction's enthalpy at 298 K, in kJ/mol", "methods_and_checks": ["Single points, in Gaussian bases, on PBE0-D3(BJ) structures, with shared vibrational and spin–orbit terms. CCSD(T) is in a triple-zeta basis, with MP2's correction to quadruple zeta. A member may never have been made. The check that follows covers only the members that are marked as within it. On 30 measured exchange enthalpies (nearly all the mean, per ligand, of replacing all of a centre's halides, methyls or hydrides with HF or water), ωB97M-V is off by a mean of 5 kJ/mol (11%), and passes the marks that were set beforehand."], "members": [{"member": "CuCp2 (X = Cp)", "note": "CCSD(T) is unsure for CuCp2, whose T1 diagnostic is 0.045. CCSD(T) is unsure for CuCp(OH), whose T1 diagnostic is 0.043. Its own record has more doubts.", "ωB97M-V": 56.7, "PBE0-D3(BJ)": 64.1, "r²SCAN-D4": 61.8, "ωB97M(2)": 74.5, "CCSD(T)": 75.7}, {"member": "Cu(acac)2 (X = acac, acetylacetonato)", "ωB97M-V": 103.5, "PBE0-D3(BJ)": 98.0, "r²SCAN-D4": 99.6, "ωB97M(2)": 105.8}, {"member": "Cu(hfac)2 (X = hfac, hexafluoroacetylacetonato)", "ωB97M-V": 120.8, "PBE0-D3(BJ)": 117.3, "r²SCAN-D4": 119.1, "ωB97M(2)": 122.1}, {"member": "Cu(thd)2 (X = thd, 2,2,6,6-tetramethyl-3,5-heptanedionato)", "ωB97M-V": 106.9, "PBE0-D3(BJ)": 101.4, "r²SCAN-D4": 102.8, "ωB97M(2)": 109.6}, {"member": "Cu(Me-amd)2 (X = Me-amd, N,N'-dimethylacetamidinato)", "ωB97M-V": 52.4, "PBE0-D3(BJ)": 56.6, "r²SCAN-D4": 48.3, "ωB97M(2)": 54.4}, {"member": "Cu(iPr-amd)2 (X = iPr-amd, N,N'-diisopropylacetamidinato)", "ωB97M-V": 45.1, "PBE0-D3(BJ)": 47.9, "r²SCAN-D4": 38.2, "ωB97M(2)": 47.5}, {"member": "Cu(dmap)2 (X = dmap, 1-dimethylamino-2-propoxo)", "ωB97M-V": 90.9, "PBE0-D3(BJ)": 86.1, "r²SCAN-D4": 92.0, "ωB97M(2)": 98.6}], "agreement": {"margin": 4.0, "all methods": {"on_each_member's_sign": {"agree": 7, "disagree": 0}, "on_each_pair's_order": {"agree": 20, "disagree": 0, "too_close_to_tell": 1}}, "PBE0-D3(BJ) against ωB97M-V": {"on_each_member's_sign": {"agree": 7, "disagree": 0}, "on_each_pair's_order": {"agree": 20, "disagree": 0, "too_close_to_tell": 1}, "mean_difference": -0.7, "mean_absolute_difference_as_percent_of_the_mean_size": 5.8, "mean_absolute_difference_in_changes_between_members_as_percent_of_their_mean_size": 17.2}, "r²SCAN-D4 against ωB97M-V": {"on_each_member's_sign": {"agree": 7, "disagree": 0}, "on_each_pair's_order": {"agree": 20, "disagree": 0, "too_close_to_tell": 1}, "mean_difference": -2.07, "mean_absolute_difference_as_percent_of_the_mean_size": 4.7, "mean_absolute_difference_in_changes_between_members_as_percent_of_their_mean_size": 12.7}, "ωB97M(2) against ωB97M-V": {"on_each_member's_sign": {"agree": 7, "disagree": 0}, "on_each_pair's_order": {"agree": 20, "disagree": 0, "too_close_to_tell": 1}, "mean_difference": 5.17, "mean_absolute_difference_as_percent_of_the_mean_size": 6.3, "mean_absolute_difference_in_changes_between_members_as_percent_of_their_mean_size": 16.0}}}, {"quantity": "the saddle point's enthalpy over the separate reactants at 298 K, in kJ/mol", "methods_and_checks": ["Single points, in Gaussian bases, on PBE0-D3(BJ) structures, with shared vibrational and spin–orbit terms. CCSD(T) is in a triple-zeta basis, with MP2's correction to quadruple zeta. A member may never have been made. The check that follows covers only the members that are marked as within it. A check on 9 measured activation energies (of β-hydride elimination from alkyls of B, Al and Ga, and of the decay of SiH4, Si2H6 and GeH4) missed its marks, as only 5 gave a saddle in PBE0. With ωB97M-V added for such saddles, 9 of the same cases give one, and ωB97M-V is off by a mean of 10 kJ/mol (6.3%), and most on Si2H6, whose saddle lies under its products. Its changes between like molecules are 83% off, and too few are clear for a verdict. Any complex of the two reactants isn't calculated here. Where a Lewis acid meets a base such as NH3 or H2O, the barrier from their complex can be higher by 100 kJ/mol or more."], "members": [{"member": "CuCp2 (X = Cp)", "note": "In enthalpy the saddle lies below the separate products, so parting those takes more than this barrier. CCSD(T) is unsure for CuCp2, whose T1 diagnostic is 0.045. The DFT code warned of the saddle in CCSD(T) (large singles), so that method's value is less sure. Its own record has more doubts.", "ωB97M-V": 44.2, "PBE0-D3(BJ)": 38.0, "r²SCAN-D4": 27.6, "ωB97M(2)": 61.6, "CCSD(T)": 59.2}, {"member": "Cu(Me-amd)2 (X = Me-amd, N,N'-dimethylacetamidinato)", "note": "The saddle lies below the separate reactants, which first bind to each other. In enthalpy the saddle lies below the separate products, so parting those takes more than this barrier.", "ωB97M-V": -5.0, "PBE0-D3(BJ)": -5.8, "r²SCAN-D4": -13.2, "ωB97M(2)": -2.3}, {"member": "Cu(iPr-amd)2 (X = iPr-amd, N,N'-diisopropylacetamidinato)", "note": "PBE0-D3(BJ) gave no saddle here that could be followed down to both sides, so for this barrier the structures and vibrations of the saddle and the reactants are ωB97M-V's. The saddle lies below the separate reactants, which first bind to each other. In enthalpy the saddle lies below the separate products, so parting those takes more than this barrier.", "ωB97M-V": -34.8, "PBE0-D3(BJ)": -36.3, "r²SCAN-D4": -49.6, "ωB97M(2)": -32.3}, {"member": "Cu(dmap)2 (X = dmap, 1-dimethylamino-2-propoxo)", "note": "In enthalpy the saddle lies below the separate products, so parting those takes more than this barrier.", "ωB97M-V": 1.5, "PBE0-D3(BJ)": 1.5, "r²SCAN-D4": -1.8, "ωB97M(2)": 8.5}], "agreement": {"margin": 4.0, "all methods": {"on_each_member's_sign": {"agree": 2, "disagree": 0, "too_close_to_tell": 2}, "on_each_pair's_order": {"agree": 6, "disagree": 0}}, "PBE0-D3(BJ) against ωB97M-V": {"on_each_member's_sign": {"agree": 3, "disagree": 0, "too_close_to_tell": 1}, "on_each_pair's_order": {"agree": 6, "disagree": 0}, "mean_difference": -2.13, "mean_absolute_difference_as_percent_of_the_mean_size": 9.9, "mean_absolute_difference_in_changes_between_members_as_percent_of_their_mean_size": 7.9}, "r²SCAN-D4 against ωB97M-V": {"on_each_member's_sign": {"agree": 3, "disagree": 0, "too_close_to_tell": 1}, "on_each_pair's_order": {"agree": 6, "disagree": 0}, "mean_difference": -10.7, "mean_absolute_difference_as_percent_of_the_mean_size": 50.2, "mean_absolute_difference_in_changes_between_members_as_percent_of_their_mean_size": 19.1}, "ωB97M(2) against ωB97M-V": {"on_each_member's_sign": {"agree": 2, "disagree": 0, "too_close_to_tell": 2}, "on_each_pair's_order": {"agree": 6, "disagree": 0}, "mean_difference": 7.4, "mean_absolute_difference_as_percent_of_the_mean_size": 34.6, "mean_absolute_difference_in_changes_between_members_as_percent_of_their_mean_size": 20.1}}}]}